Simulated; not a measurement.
{"formula": "V2O3F3", "space_group": "P1", "property": "refractive index and optical absorption", "method": {"name": "r²SCAN+U by independent particles, moved to HSE06's gap, without excitons, local fields, phonons or spin–orbit coupling", "program": "dft", "known_error": "We have no test on magnets, and in our tests on 54 other crystals with direct gaps over 1.2 eV, it missed the refractive index measured below the gap by 3% on average."}, "notes": ["The onsets share the error of HSE06's gap. In our tests on seven magnetic oxides of Ti or V, HSE06's gap was 0.9 to 2.2 eV wider than the measured one.", "Coordinates of k are in the reciprocal axes of the conventional cell.", "The remaining notes are on the crystal's structure and ground state.", "r²SCAN+U can choose the wrong magnetic order, or give one to a crystal that really has none.", "A U can give moments to a compound with one d electron that really has none, as it does the metal SrVO₃, and VO₂, whose ions really pair."], "caution": "Some of these results are doubtful; see the notes after them.", "structure": {"cell": {"a": 5.178, "b": 5.31, "c": 7.3, "alpha": 87.92, "beta": 89.1, "gamma": 89.82}, "sites": [["V", "1a", 0, 0, 0], ["V", "1a", 0.0071, 0.0899, 0.4665], ["V", "1a", 0.4883, 0.5782, 0.5012], ["V", "1a", 0.4985, 0.5092, 0.9669], ["O", "1a", 0.0997, 0.0467, 0.2516], ["O", "1a", 0.2452, 0.3349, 0.9541], ["O", "1a", 0.243, 0.7565, 0.5377], ["O", "1a", 0.6058, 0.5398, 0.752], ["O", "1a", 0.8197, 0.3333, 0.4528], ["O", "1a", 0.8239, 0.7543, 0.0344], ["F", "1a", 0.3131, 0.2522, 0.5373], ["F", "1a", 0.3277, 0.8295, 0.9536], ["F", "1a", 0.452, 0.5481, 0.2405], ["F", "1a", 0.7308, 0.2537, 0.0426], ["F", "1a", 0.7424, 0.8438, 0.4567], ["F", "1a", 0.9482, 0.049, 0.7407]], "relaxed_in": "r²SCAN+U (U = 1 eV on V)", "starting_structure": "a calculated one from the Materials Project"}, "values": {"refractive_index_at_long_wavelengths": 1.98, "electronic_permittivity": 3.91, "refractive_index_at_589_nm": 2.06, "refractive_index_at_589_nm_by_polarisation": {"at 34° from a": 1.98, "at 13° from b": 2.02, "at 33° from c": 2.19}, "birefringence_at_long_wavelengths": 0.171, "birefringence_at_589_nm": 0.21, "abbe_number": 12, "onset_of_direct_absorption_at_1_per_μm_eV": 3.02, "onset_above_band_gap_eV": 0.05, "onset_of_direct_absorption_at_10_per_μm_eV": 3.16, "direct_absorption_at_589_nm_per_μm": 0, "efficiency_of_an_ideal_solar_cell_0.5_μm_thick_by_direct_absorption_percent": 4.3}, "ground_state": {"method": "r²SCAN+U", "program": "dft", "energy_above_hull_meV_per_atom": 35, "magnetic_order": "ferromagnetic", "kind_of_order_is_decided_in_this_method": false}, "notes_on_the_results": {"notes": ["Every transition is moved up by 1.53 eV, which makes the least direct gap 3.02 eV, as in HSE06. The band gap in HSE06 is 2.96 eV, and without phonons nothing is absorbed between the two.", "The transition across r²SCAN+U's least direct gap, at a point near k = (0.28, 0.27, 0.46), is weak: its Kane energy 2|p|²/m is 0.01 eV, as a mean over polarisations. The first transition at that point whose mean Kane energy is 1 eV or more lies 2.62 eV higher.", "The polarisations' onsets lie close together: their spread, from where one reaches 1 per μm to where all do, is 0.01 eV.", "Up to 10 eV, the mean ε₂, smoothed by 0.1 eV, has peaks of 1.7 at 3.2 eV, 0.92 at 3.8 eV and 6.0 at 6.3 eV.", "Sunlight (AM1.5G) offers 2.1 mA/cm² above the band gap of 2.96 eV, of which a film 500 nm thick on a mirror, with no reflection at its front, absorbs 1.7 by direct transitions. With only the radiative loss of a perfect absorber with that gap, a film's efficiency would be 4.3%. That is as uncertain as the absorption near the edge.", "The shift exceeds the gap that it corrects, so the strength of the absorption near the edge is uncertain. Where that absorption is strong, the index is uncertain too, even at long wavelengths. In a magnet one shift for all transitions is crude, and those within an ion's own shell, which colour many such crystals, are missing.", "The remaining notes are on the crystal's structure and ground state.", "Another structure of this formula, one from the Materials Project in space group P1 too but with its atoms arranged differently, lies 23 meV per atom below the crystal.", "The magnetic order is undecided, since the lowest states are too close to rank with confidence.", "The gap depends on the order: in r²SCAN+U and on the same k-points, another state, with opposed spins and no net moment, has a gap that is 0.08 eV wider."]}, "run_times": {"this_property": ["HSE06 single point with band energies (16 atoms, 32 k-points, bands at 5 k-points, spin-polarised): 55 s on 16 vCPUs (Intel Xeon).", "r²SCAN+U single point with independent-particle optics (16 atoms, 192 k-points, 132 bands, k·p interpolation between the k-points, spin-polarised): 2.3 min on 16 vCPUs (Intel Xeon).", "r²SCAN+U single point with independent-particle optics (16 atoms, 192 k-points, 1 k-point for the optics, 41 empty bands, spin-polarised): 2.9 min on 16 vCPUs (Intel Xeon).", "Together these used 97 vCPU-minutes."]}}